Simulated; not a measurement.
{"material": "amorphous SiO₂/largely crystalline HfO₂ with an oxide layer of 75% Ti and 25% V", "family": "dipole layers between amorphous silica and largely crystalline hafnia", "design": {"dopant": "V", "codopant": "Ti", "share": 75}, "added_cations_1e14_per_cm2": {"Ti": 5.44, "V": 1.81}, "method": "Learned potentials made this structure. NEP89 quenched the two films, and PET-MAD relaxed them, and then, with every mass set to 25 u, melted the middle of the stack at 5000 K, held it at 3200 K for 4.5 ps, cooled it to 1400 K in 9 ps and then to 100 K, and relaxed it. r²SCAN at 500 eV (PAW, Γ point, dipole correction) then relaxed it for up to 12 steps, towards 0.12 eV/Å. Atoms tagged 0 stayed where the potentials put them, and those tagged 2 moved as one body. The undoped stacks' and crystalline oxides' values were calculated beforehand in the DFT code, with the same PAW files. A threshold shift is the vacuum step of a blank, which is the same stack with a layer of HfO₂, less this stack's.", "check_against_measurements": "This method missed its check: for six elements, differences between mean shifts were 0.32 V off, where 0.25 was allowed and predicting no change gives 0.44. That supports a large change's direction, and not its size. The other quantities are unchecked. Measured with Ti alone, in other stacks: about +0.25 V for 1 nm of its oxide (Maeng et al., Applied Physics Letters 96, 082905, 2010). No measured shift was compared for V.", "limits": "There is no silicon channel, gate metal or fixed charge, and the layer was put at the interface by hand. The potentials have no explicit long-range electrostatics. PET-MAD's energies favour large dipoles more than r²SCAN's do, so it probably exaggerates differences between layers. The slab's free faces can set its gap. The melt's height is fixed by an assumed volume for each oxide, which the added thickness mostly repeats.", "note": "This is one small glass. Its step scatters from glass to glass by 0.6 to 1.2 V, depending on the layer, so only the mean of many is a prediction. A state's shares are as the DFT code divides it among the atoms, and another division would give other shares.", "zero_of_the_shifts": "The blank only adds HfO₂ to HfO₂, which should shift nothing, yet its vacuum step lies 0.26 ± 0.05 V from that of the stack with no layer, for an unknown cause. So the zero of these shifts is unsure by about that much, and those from the blank were mostly more negative than the measured ones. This layer's mean shift is negative from the blank and positive from the stack with no layer, so the calculation doesn't show which way it moves a threshold.", "threshold_shift_of_all_cells_V": {"mean": -0.18, "standard_error": 0.066, "cells": 126, "mean_from_the_stack_with_no_layer": 0.095}, "r2SCAN": {"vacuum_step_hafnia_less_silica_eV": -0.629, "slab_gap_eV": 1.662, "highest_filled_state_shares": {"O": 0.96, "Si": 0.0, "Hf": 0.04, "Ti": 0.0, "V": 0.0}, "lowest_empty_state_shares": {"O": 0.25, "Si": 0.01, "Hf": 0.01, "Ti": 0.18, "V": 0.56}, "threshold_shift_V": -0.138, "largest_force_left_eV_per_angstrom": 0.634, "dopants": {"Ti": {"effective_coordination_number": 4.67, "oxygen_bond_angstrom": 1.895, "share_of_its_oxygens_on_Si": 0.24, "share_of_its_oxygens_on_Hf": 0.68}, "V": {"effective_coordination_number": 3.89, "oxygen_bond_angstrom": 1.704, "share_of_its_oxygens_on_Si": 0.12, "share_of_its_oxygens_on_Hf": 0.5}}, "Si_O_Si_bridges": 43, "oxygens_on_one_Si": 10, "O_O_bonds": 0}, "structure_from_the_learned_potentials": {"cell_angstrom": [10.5, 10.5, 29.0], "elements": "O Si Si O O Si Si O O Si O O O O O O Si Si O O O O O Si O O O O O Si O O Si Si Si O O O O O Si O Si O O Si O Si O O O O O O Si Si Si O Si O Si O O O O O Si Si Si O O O O O Hf O O O O O Hf O Hf O Hf O O O O Hf O O O O O Hf O Hf Hf O Hf O O Hf Hf O O O O Hf O O Hf O O Hf Hf O Hf Hf O Hf Hf O O O Hf O O O O Hf O Hf O O Hf Hf O O O O O O O O O O O O Ti O V O O O O O Ti O O Ti O Ti O V Ti O Ti", "tags": "1000100101101101111100110000111110100111001011001001100111001011001001112222122121212212112222211222212112121122122112121111112121122112221111111111111111111111111111111", "positions_angstrom": [[9.56, 3.394, 12.936], [0.858, 0.258, 6.405], [0.683, 7.931, 6.057], [0.767, 7.976, 7.687], [6.963, 2.902, 12.372], [5.648, 7.048, 6.312], [1.409, 3.101, 6.47], [4.945, 6.373, 12.787], [6.904, 7.275, 5.259], [2.842, 2.068, 12.023], [10.431, 9.654, 11.92], [8.52, 2.298, 7.932], [4.359, 2.58, 11.94], [5.833, 0.465, 11.784], [2.857, 6.079, 7.777], [2.68, 0.49, 12.232], [4.133, 6.071, 14.115], [5.707, 1.891, 12.574], [9.052, 7.585, 11.022], [2.116, 8.934, 9.86], [10.346, 3.455, 6.212], [1.143, 9.414, 5.523], [2.25, 2.8, 13.423], [9.355, 9.157, 10.858], [4.306, 6.373, 5.656], [8.108, 4.556, 6.711], [7.948, 8.412, 7.344], [8.141, 2.042, 5.459], [8.082, 10.098, 11.059], [7.721, 2.649, 9.269], [8.19, 5.179, 11.625], [1.314, 4.959, 9.69], [5.74, 7.56, 11.999], [8.178, 8.204, 5.723], [6.685, 0.106, 10.461], [1.36, 10.481, 7.928], [1.685, 6.778, 5.529], [1.917, 2.485, 10.762], [6.263, 9.499, 9.336], [1.511, 4.155, 15.275], [8.206, 0.493, 6.013], [6.148, 6.028, 7.46], [8.362, 3.591, 11.891], [6.993, 0.261, 7.108], [4.948, 6.547, 15.435], [3.023, 8.172, 11.002], [1.627, 2.932, 8.057], [8.802, 3.104, 6.536], [9.954, 9.434, 9.398], [5.395, 8.51, 7.041], [6.852, 3.969, 8.962], [8.769, 2.898, 10.477], [3.248, 6.694, 10.383], [9.749, 0.4, 6.527], [2.838, 5.842, 6.183], [2.036, 3.482, 9.503], [8.045, 6.404, 10.585], [6.518, 6.946, 10.726], [6.639, 9.308, 7.776], [1.596, 1.596, 5.837], [2.896, 3.465, 14.782], [2.412, 4.269, 5.897], [6.914, 8.082, 13.054], [6.711, 1.483, 9.645], [9.667, 7.594, 5.534], [8.064, 9.692, 5.018], [2.794, 5.621, 9.308], [0.899, 9.18, 8.778], [7.376, 5.182, 8.028], [8.329, 6.035, 9.03], [1.26, 10.384, 17.856], [3.546, 4.157, 9.435], [4.471, 6.509, 22.171], [4.141, 8.258, 23.982], [2.993, 10.008, 23.556], [6.95, 4.759, 23.935], [10.317, 4.892, 20.306], [9.394, 8.261, 23.979], [6.993, 10.012, 21.976], [9.523, 5.603, 17.67], [0.329, 1.259, 22.449], [1.379, 9.044, 14.797], [5.586, 4.758, 22.457], [0.264, 8.365, 20.277], [2.996, 3.008, 23.553], [1.698, 4.764, 23.932], [9.648, 3.899, 15.982], [6.999, 6.503, 21.974], [4.097, 6.38, 19.257], [10.293, 9.99, 19.216], [4.469, 3.009, 22.162], [4.467, 10.011, 22.171], [9.72, 6.512, 22.166], [1.696, 1.259, 23.922], [9.394, 4.764, 23.982], [6.354, 9.936, 19.845], [5.616, 8.206, 20.384], [8.249, 6.509, 23.559], [5.584, 1.261, 22.46], [9.392, 1.254, 23.977], [8.247, 3.01, 23.564], [8.155, 6.078, 15.036], [1.743, 3.013, 21.969], [4.705, 2.919, 19.799], [5.229, 4.466, 16.571], [6.999, 3.009, 21.977], [5.559, 1.202, 20.272], [9.719, 3.013, 22.173], [1.176, 1.711, 16.044], [2.347, 1.599, 17.72], [9.713, 10.009, 22.161], [6.952, 8.258, 23.927], [9.983, 6.73, 19.42], [1.743, 10.006, 21.968], [1.748, 6.508, 21.969], [10.039, 3.098, 19.568], [6.237, 6.41, 19.691], [4.138, 1.263, 23.981], [8.043, 9.344, 17.187], [2.996, 6.508, 23.557], [3.29, 5.087, 17.072], [5.082, 0.965, 15.98], [0.181, 10.482, 15.843], [0.785, 6.615, 15.912], [9.679, 8.422, 17.895], [0.524, 0.751, 13.895], [0.334, 4.763, 22.454], [9.363, 0.511, 17.382], [1.7, 8.261, 23.926], [0.07, 1.281, 20.174], [6.091, 8.972, 17.969], [8.247, 10.008, 23.558], [6.95, 1.263, 23.936], [0.083, 2.716, 14.44], [2.569, 6.378, 14.001], [4.14, 4.754, 23.976], [0.333, 8.262, 22.451], [5.582, 8.26, 22.457], [1.319, 6.234, 18.409], [8.192, 10.022, 19.311], [5.666, 4.626, 20.337], [7.017, 8.133, 15.854], [0.846, 3.425, 18.064], [3.977, 0.568, 17.567], [4.188, 4.434, 14.457], [9.104, 1.551, 15.189], [6.914, 0.778, 16.775], [6.506, 5.667, 17.575], [2.881, 2.527, 19.394], [4.764, 9.597, 15.36], [0.621, 4.865, 16.942], [7.037, 3.58, 16.001], [1.097, 7.319, 14.46], [4.577, 8.565, 11.427], [5.263, 3.096, 17.93], [9.052, 9.261, 15.272], [2.174, 8.289, 12.371], [10.103, 7.291, 13.695], [8.168, 5.073, 16.477], [8.513, 2.929, 18.353], [5.46, 1.62, 14.135], [8.178, 7.82, 14.378], [3.612, 2.572, 15.939], [1.369, 9.918, 12.916], [3.459, 7.89, 17.186], [3.003, 6.485, 18.041], [5.175, 8.256, 16.397], [8.067, 6.938, 19.494], [8.254, 2.077, 16.71]]}, "structure_after_r2SCAN": {"cell_angstrom": [10.5, 10.5, 29.0], "elements": "O Si Si O O Si Si O O Si O O O O O O Si Si O O O O O Si O O O O O Si O O Si Si Si O O O O O Si O Si O O Si O Si O O O O O O Si Si Si O Si O Si O O O O O Si Si Si O O O O O Hf O O O O O Hf O Hf O Hf O O O O Hf O O O O O Hf O Hf Hf O Hf O O Hf Hf O O O O Hf O O Hf O O Hf Hf O Hf Hf O Hf Hf O O O Hf O O O O Hf O Hf O O Hf Hf O O O O O O O O O O O O Ti O V O O O O O Ti O O Ti O Ti O V Ti O Ti", "tags": "1000100101101101111100110000111110100111001011001001100111001011001001112222122121212212112222211222212112121122122112121111112121122112221111111111111111111111111111111", "positions_angstrom": [[9.288, 3.255, 13.043], [0.858, 0.258, 6.405], [0.683, 7.931, 6.057], [0.767, 7.976, 7.687], [6.74, 2.865, 12.37], [5.648, 7.048, 6.312], [1.409, 3.101, 6.47], [4.602, 6.397, 12.933], [6.904, 7.275, 5.259], [2.609, 2.006, 12.072], [10.266, 9.508, 12.027], [8.52, 2.298, 7.932], [4.138, 2.482, 12.016], [5.715, 0.442, 11.722], [2.857, 6.079, 7.777], [2.399, 0.439, 12.304], [3.738, 6.047, 14.225], [5.52, 1.812, 12.592], [8.811, 7.587, 11.08], [2.092, 8.966, 9.874], [10.346, 3.455, 6.212], [1.143, 9.414, 5.523], [1.961, 2.706, 13.444], [9.242, 9.119, 10.874], [4.306, 6.373, 5.656], [8.108, 4.556, 6.711], [7.948, 8.412, 7.344], [8.141, 2.042, 5.459], [8.039, 10.17, 11.019], [7.673, 2.62, 9.257], [8.078, 5.102, 11.655], [1.224, 4.951, 9.64], [5.512, 7.475, 12.114], [8.178, 8.204, 5.723], [6.617, 0.114, 10.429], [1.36, 10.481, 7.928], [1.685, 6.778, 5.529], [1.778, 2.473, 10.762], [6.244, 9.46, 9.332], [1.12, 3.972, 15.306], [8.206, 0.493, 6.013], [6.148, 6.028, 7.46], [8.172, 3.512, 11.929], [6.993, 0.261, 7.108], [4.452, 6.5, 15.606], [2.902, 8.168, 11.048], [1.627, 2.932, 8.057], [8.802, 3.104, 6.536], [9.962, 9.366, 9.457], [5.395, 8.51, 7.041], [6.852, 3.969, 8.962], [8.645, 2.811, 10.536], [3.096, 6.688, 10.415], [9.749, 0.4, 6.527], [2.838, 5.842, 6.183], [1.969, 3.48, 9.52], [7.863, 6.354, 10.662], [6.311, 6.8, 10.879], [6.639, 9.308, 7.776], [1.596, 1.596, 5.837], [2.559, 3.396, 14.804], [2.412, 4.269, 5.897], [6.647, 8.003, 13.187], [6.614, 1.473, 9.573], [9.667, 7.594, 5.534], [8.064, 9.692, 5.018], [2.712, 5.622, 9.31], [0.899, 9.18, 8.778], [7.376, 5.182, 8.028], [8.22, 6.061, 9.098], [0.76, 10.213, 18.119], [3.47, 4.167, 9.5], [3.536, 6.294, 22.436], [3.205, 8.044, 24.247], [2.057, 9.794, 23.822], [6.014, 4.544, 24.201], [9.764, 4.654, 20.512], [8.458, 8.047, 24.245], [6.057, 9.798, 22.242], [9.076, 5.409, 17.788], [-0.607, 1.044, 22.715], [0.986, 8.896, 14.906], [4.65, 4.544, 22.723], [-0.532, 8.151, 20.553], [2.06, 2.794, 23.819], [0.762, 4.55, 24.198], [9.244, 3.715, 16.086], [6.063, 6.288, 22.24], [3.715, 6.246, 19.107], [9.692, 9.797, 19.459], [3.533, 2.794, 22.428], [3.531, 9.797, 22.437], [8.784, 6.298, 22.432], [0.761, 1.044, 24.188], [8.458, 4.55, 24.248], [5.706, 9.772, 20.084], [4.932, 8.039, 20.618], [7.313, 6.295, 23.825], [4.648, 1.046, 22.726], [8.456, 1.04, 24.243], [7.311, 2.795, 23.83], [7.667, 5.892, 15.215], [0.808, 2.798, 22.235], [3.884, 2.731, 20.115], [4.686, 4.349, 16.802], [6.063, 2.795, 22.243], [4.754, 0.993, 20.49], [8.784, 2.798, 22.439], [0.867, 1.48, 16.173], [1.913, 1.337, 17.865], [8.777, 9.794, 22.426], [6.016, 8.044, 24.193], [9.395, 6.505, 19.58], [0.808, 9.792, 22.234], [0.812, 6.294, 22.235], [10.03, 2.878, 19.773], [5.599, 6.217, 20.095], [3.202, 1.049, 24.247], [7.497, 9.187, 17.402], [2.06, 6.293, 23.823], [2.679, 5.063, 17.021], [4.765, 0.888, 15.984], [-0.267, 10.309, 15.982], [0.402, 6.484, 16.121], [9.036, 8.167, 18.177], [0.173, 0.587, 14.026], [-0.602, 4.548, 22.72], [8.912, 0.24, 17.573], [0.764, 8.046, 24.192], [-0.617, 1.024, 20.481], [5.52, 8.837, 18.156], [7.311, 9.794, 23.824], [6.014, 1.049, 24.202], [-0.28, 2.516, 14.568], [2.157, 6.341, 14.081], [3.204, 4.54, 24.242], [-0.603, 8.048, 22.717], [4.646, 8.046, 22.723], [0.872, 6.138, 18.668], [7.558, 9.869, 19.532], [4.759, 4.472, 20.629], [6.511, 8.022, 16.015], [0.589, 3.313, 18.084], [3.627, 0.525, 17.615], [3.796, 4.416, 14.486], [8.785, 1.344, 15.415], [6.509, 0.622, 16.94], [6.088, 5.468, 17.676], [2.044, 2.187, 19.713], [4.334, 9.527, 15.454], [0.17, 4.682, 16.985], [6.532, 3.308, 16.362], [0.674, 7.172, 14.64], [4.452, 8.54, 11.472], [4.369, 3.171, 18.269], [8.662, 9.022, 15.514], [2.054, 8.272, 12.413], [9.706, 7.09, 13.865], [7.657, 4.897, 16.687], [8.453, 2.665, 18.545], [5.303, 1.454, 14.142], [7.735, 7.65, 14.627], [3.365, 2.521, 15.911], [1.16, 9.809, 13.048], [2.851, 7.885, 17.228], [2.454, 6.426, 18.052], [4.624, 8.199, 16.57], [7.463, 6.504, 19.801], [7.924, 1.903, 16.961]]}, "run_times": ["melt and quench of 2 cells with the learned potential PET-MAD, 64 runs (169 atoms): 1,965 to 6,290 s each on 4 vCPUs (AMD EPYC, Intel Xeon).", "r²SCAN relaxation, 128 runs (169 atoms): 113 to 1,026 s each on 16 vCPUs (AMD EPYC, Intel Xeon).", "HSE06 single point, 4 runs (169 atoms): 698 to 1,092 s each on 16 vCPUs (AMD EPYC, Intel Xeon)."]}